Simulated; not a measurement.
{"step": "CH2N* → HCN* + H*", "face": "CoAl(110)", "about": "Part of a network of reactions for the thermal atomic layer deposition of CoAl on itself. The slab was cut from the crystal at rev-vdW-DF2's lattice (a = 2.839 Å), and is 6.2 Å thick, with its lowest 50% of atoms held and Al and Co outermost. It's the face that NiAl and RhAl have lowest in rev-vdW-DF2, and its surface energy is 5% above that of CoAl's own lowest, (210), at the middle of the film's range of chemical potentials. In rev-vdW-DF2's tests of this slab with Cl, CO and an adatom, a finer k-mesh than the energies' moved an energy of adsorption by up to 0.02 eV (0.8%), a wider cell (where the site was the same) by 0.006 eV (0.3%), and more held layers by 0.04 eV (1.9%), where the percentages are of those energies' mean size. The clean slab has no moment in rev-vdW-DF2, but r²SCAN+rVV10 has a magnetic state that is 41 meV an atom lower, which isn't used.", "method": "Plane-wave PAW DFT in our DFT code. rev-vdW-DF2 made the structures and vibrations, from starts that learned potentials proposed, and r²SCAN+rVV10, optB88-vdW and RPBE are single points on those structures. optB88-vdW is close kin to rev-vdW-DF2, so their agreement shows little, and RPBE has no dispersion, so it binds large fragments too weakly. A star marks what is adsorbed. Each fragment is alone in its cell on a clean face, where a film that grows is crowded and rough. Energies are electronic, with no zero-point energy unless they say so. The slab is Al32Co32, with its lowest 32 atoms held, in a cell of 0.91 nm² by 22.5 Å, with a dipole correction. Its k-mesh is 2×2 shifted for structures and 3×3 shifted for energies, which are extrapolated from a Gaussian smearing of 0.2 eV. Each energy had a search for lower electronic states. rev-vdW-DF2's also tested for a magnet, and the other methods have spin only where it found one. Wavenumbers are with the slab held still, so by the reduced mass the stretch of a bond to one of its atoms is too low, by up to about half where that atom is much the lighter. Reactants and products are each at their lowest found, and apart, from runs that aren't among those timed here. Atoms count as bonded within 1.22 times the sum of their covalent radii plus 0.1 Å, and hollows of different stacking aren't told apart.", "search": "The learned potential PET-MAD began 18 scans and 40 guesses with the bonds half made, and refined the lowest, which it also tried at 24 other places. Another learned potential climbed from 32 copies of the lowest tops. DFT tried 2 of the lowest paths, and a lower one may exist. Moves between sites and conformers are taken to be faster than the step. One calculator jumped between all these structures, which is the likely cause of any warning on its trajectory's energy.", "known_errors": ["Against 15 barriers of small molecules on Ru, Rh, Ir and NiAl, derived from measurements (three are those of functionals that match molecular beams, one of them RPBE), the mean absolute error was 0.41 eV (46% of the mean size) in rev-vdW-DF2, 0.50 (55%) in r²SCAN+rVV10, 0.35 (39%) in optB88-vdW and 0.16 (18%) in RPBE. On average rev-vdW-DF2 put the 7 from the gas 0.56 eV (77%) too low, the 5 splittings on the surface 0.29 eV (31%) too low and the 3 recombinations 0.28 eV (22%) too high. In rev-vdW-DF2, 29 differences between them of over 0.2 eV (0.87 on average) were 58% off, and 86% had the right sign. So rev-vdW-DF2 missed our pass mark (0.2 eV and 25%, with differences under 50% off and 85% right in sign). RPBE met it. Trends between faces are barely tested. No measured case had a halogen, a precursor or a large ligand, or was on Mo or a silicide.", "A random 162 steps were searched again on PET-MAD alone, about three times as hard and from another seed. In rev-vdW-DF2 its top was over 0.1 eV lower (about 14% of a typical barrier) in 24, and that much higher in 11. Only 10 of the lower ones were converged saddles that lead to the products, and those were at most 0.5 eV lower.", "As a test of the program alone, VASP made r²SCAN+rVV10 single points on the same structures for 1099 steps of smaller fragments without spin. Its barriers differed from our DFT code's by a mean 0.004 eV (0.6% of their mean size), and by at most 0.03."], "outcome": "The top is a saddle that was converged on DFT's forces, with a negative curvature along its mode. DFT relaxations from its two sides gave the structures before and after it. Those could stop at 0.05 eV/Å, so either may be a shelf and no true minimum.", "top_above_the_reactants_eV": {"rev-vdW-DF2": 0.89, "r²SCAN+rVV10": 0.84, "optB88-vdW": 0.97, "RPBE": 0.84, "range": "0.13 eV, 15% of their mean size (0.13 eV without RPBE)"}, "reaction_energy_eV": {"rev-vdW-DF2": -0.34, "r²SCAN+rVV10": -0.55, "optB88-vdW": -0.25, "RPBE": -0.25, "range": "0.30 eV, 86% of their mean size (0.30 eV without RPBE)", "signs": "agree"}, "rates": {"about": "By transition-state theory, at kT/h over the highest in free energy of the top and the two sides, with no tunnelling, diffusion or count of equivalent paths. Where two fragments meet, a constant is per site, and is to be multiplied by both coverages. The adsorbate's atoms vibrate harmonically on a rigid slab, with imaginary modes and those under 50 cm⁻¹ raised to that, which understates the entropy of what is loosely bound.", "°C": [200, 300, 400], "forward": {"rev-vdW-DF2_zero_point_change_to_the_top_eV": -0.16, "rev-vdW-DF2_prefactor_over_the_top_at_300_°C_per_s": "1.2e+13", "log10_rate_constant_per_s": {"rev-vdW-DF2": [5.2, 6.6, 7.7], "r²SCAN+rVV10": [5.7, 7.1, 8.0], "optB88-vdW": [4.4, 6.0, 7.1], "RPBE": [5.7, 7.0, 8.0], "range": [1.3, 1.1, 0.9], "range_without_RPBE": [1.3, 1.1, 0.9]}}, "backward": {"rev-vdW-DF2_zero_point_change_to_the_top_eV": 0.01, "rev-vdW-DF2_prefactor_over_the_top_at_300_°C_per_s": "9.5e+12", "log10_rate_constant_per_s": {"rev-vdW-DF2": [-0.3, 2.0, 3.7], "r²SCAN+rVV10": [-1.9, 0.7, 2.6], "optB88-vdW": [-0.1, 2.2, 3.8], "RPBE": [1.2, 3.2, 4.7], "range": [3.1, 2.5, 2.1], "range_without_RPBE": [1.8, 1.5, 1.2]}}}, "in_rev-vdW-DF2": {"apart": {"CH2N*": "C to 1 Co; N to 1 Al and 2 Co", "HCN*": "C to 1 Al and 2 Co; N to 1 Al and 2 Co", "H*": "H to 2 Co"}, "along_the_path": {"before": {"eV_against_the_top_on_the_structures_mesh": -0.57, "parting_C1–H3_Å": 1.1, "bonded": "C to 1 Co; N to 2 Al and 1 Co"}, "top": {"eV_against_the_top_on_the_structures_mesh": 0.0, "parting_C1–H3_Å": 1.36, "bonded": "C to 1 Al and 2 Co; H to 1 Co; N to 1 Al and 1 Co"}, "after": {"eV_against_the_top_on_the_structures_mesh": -1.05, "parting_C1–H3_Å": 2.94, "bonded": "C to 1 Al and 2 Co; H to 2 Co; N to 1 Al and 2 Co"}}, "at_the_top": {"bonds_to_the_slab_Å": {"C1–Co(s)": [1.97, 2.13], "C1–Al(s)": [2.38], "H3–Co(s)": [1.58], "N4–Al(s)": [1.87], "N4–Co(s)": [1.89]}, "own_bonds_Å": {"C1–H2": 1.1, "C1–H3": 1.36, "C1–N4": 1.34}, "bader_charge_e": -1.28, "bader_charges_e": {"C1": 0.02, "H2": 0.09, "H3": -0.04, "N4": -1.35}, "work_function_eV": {"clean": 5.0, "with_it": 4.66}, "d_band_centre_of_the_bonded_atoms_when_clean_eV": -0.72, "moment_of_the_cell_μB": 1.34, "largest_move_of_a_slab_atom_Å": 0.28, "wavenumbers_cm-1": "424i 147 263 371 432 555 740 937 1157 1276 1782 2973", "structure_Å": "C1 0.00 0.00 1.44; H2 -0.36 0.49 2.36; H3 -0.82 -1.09 1.45; N4 1.30 -0.28 1.25; Al(s) -1.40 1.18 -0.08; Co(s) -0.42 -1.19 -0.07; Co(s) 1.04 1.01 -0.11; Al(s) 2.24 -1.38 0.07"}}, "doubts": ["Some of these results are doubtful; see the notes after them."], "notes_on_the_results": {"doubts": ["The top has a moment, but r²SCAN+rVV10 would make the whole slab a magnet. So that method ran without spin, and its energy includes rev-vdW-DF2's change with spin, of -0.01 eV.", "The top has a moment in RPBE that differs from rev-vdW-DF2's by over 2 μB, so that energy may include the slab's own magnetism."]}, "run_times": ["a search for a fragment's poses with the learned potential PET-MAD (68 atoms): 208 s on 16 vCPUs (AMD EPYC).", "a search for a step's saddles with the learned potential PET-MAD (68 atoms): 401 s on 16 vCPUs (AMD EPYC).", "rev-vdW-DF2 search for a saddle and its ends in our DFT code, with the learned potential PET-MAD choosing the steps (68 atoms): 1,233 s on 16 vCPUs (AMD EPYC).", "rev-vdW-DF2 relaxation of a slab in our DFT code (64 atoms): 17 s on 16 vCPUs (AMD EPYC).", "rev-vdW-DF2 single point on a slab in our DFT code, with a search for lower electronic states, 4 runs (64 to 68 atoms): 11 to 496 s each on 16 vCPUs (AMD EPYC, Intel Xeon).", "r²SCAN+rVV10 single point on a slab in our DFT code, with a search for lower electronic states, 2 runs (64 to 68 atoms): 62 to 108 s each on 16 vCPUs (AMD EPYC).", "optB88-vdW single point on a slab in our DFT code, with a search for lower electronic states, 2 runs (64 to 68 atoms): 23 to 435 s each on 16 vCPUs (AMD EPYC).", "RPBE single point on a slab in our DFT code, with a search for lower electronic states, 2 runs (64 to 68 atoms): 15 to 444 s each on 16 vCPUs (AMD EPYC).", "searches for saddles and their ends with a learned potential, and not DFT (68 atoms): 23 s on one shared H100.", "rev-vdW-DF2 force constants of an adsorbate by finite differences in our DFT code (68 atoms): 354 s on 16 vCPUs (AMD EPYC)."]}